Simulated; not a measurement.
{"formula": "Y4CuSe3", "space_group": "Cmmm", "property": "Bader charges", "method": {"name": "r²SCAN, with Bader's analysis of the density", "program": "our DFT code", "known_error": "In our tests on over 100 crystals, our DFT code's and VASP's mean charges of an element differed by 0.01 e in the median, and by about 0.3 e at most, in perchlorates, where our DFT code's match a calculation with all the electrons."}, "notes": ["Sites are numbered by element in the order of the structure's list, and are given only where an element's atoms differ by 0.05 e or more.", "A Bader charge is not an oxidation state: in a salt it's usually smaller, and in an alloy it also counts how the atoms share the space.", "Our own script averages the atoms' charges, and gives any maximum of the density on a bond between two like atoms of a non-metal or metalloid to those atoms.", "Electrons between the atoms, as in an electride, count as an atom's unless the density has a maximum there."], "caution": "The crystal's structure or ground state is in some doubt; see the notes after the results.", "structure": {"cell": {"a": 8.32, "b": 11.569, "c": 3.98}, "sites": [["Y", "4g", 0.2639, 0, 0], ["Y", "4j", 0, 0.2574, 0.5], ["Cu", "2c", 0.5, 0, 0.5], ["Se", "2d", 0, 0, 0.5], ["Se", "4e", 0.25, 0.25, 0]], "relaxed_in": "r²SCAN", "starting_structure": "a calculated one from the Alexandria database"}, "values": {"mean_charges_e": {"Y": 1.69, "Cu": -2.05, "Se": -1.57}, "charges_of_unlike_sites_e": {"Se1": -1.52, "Se2": -1.6}, "mean_basin_volumes_Å3": {"Y": 16.4, "Cu": 30.7, "Se": 31.8}}, "ground_state": {"method": "r²SCAN", "program": "our DFT code", "energy_above_hull_meV_per_atom": 30, "magnetic_order": "ferromagnetic", "kind_of_order_is_decided_in_this_method": false}, "notes_on_the_results": {"notes": ["The remaining notes are on the crystal's structure and ground state.", "The magnetic order is undecided, since no order with opposed spins was tried. DFT often gives a metal weak moments that the real one lacks, so this one's may not be real."]}, "run_times": {"this_property": ["Our DFT code, r²SCAN single point with Bader charges (8 atoms, 432 k-points, spin-polarised): 30 s on 16 vCPUs (AMD EPYC)."]}}